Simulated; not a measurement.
{"material": "amorphous In₇₀Ge₂₅Sn₅ oxide", "family": "amorphous oxide semiconductors", "design": {"base": "In", "second": "Ge", "second_percent": 25, "third": "Sn", "third_percent": 5, "fourth": null, "fourth_percent": 0}, "nominal_atomic_percent": {"Ge": 9.43, "In": 26.42, "O": 62.26, "Sn": 1.89}, "method": "One cell of this glass, which learned potentials quenched from the melt and DFT then relaxed. One cell's values scatter about the glass's. Springs kept the hot anions from pairing. So fast a quench leaves more disorder than a real glass has, and the composition may really crystallise or unmix. VASP then calculated the cells in r²SCAN+rVV10 at one k-point, without spin. A cell counts as relaxed if no force is over 0.15 eV/Å. A learned potential proposes how the ions follow a strain or a field, and directions in which it slides are pinned. That can leave one cell's modulus a fifth too high. The moduli are Voigt's averages, an upper bound. Neighbours are counted within 1.32 times the cation's usual distance to its three nearest anions, and their means are over the cations. The mean bond length averages each kind of bond's median. The formation energy is from the elements' crystals and molecules, whose runs had their own cutoff and k-meshes, with no correction. The electrons' responses are plain r²SCAN's. The spectrum is of independent electrons on a finer mesh, with the empty bands raised by HSE06's shift. Tauc's line is fitted where α is 30,000 to 200,000 per cm, and no gap is given where it ends well below the cells' lowest transitions. The index is at 633 nm, from ε∞ in a finite field, with that spectrum's dispersion.", "check_against_measurements": {"summary": "Against measurements on dense films and bulk glasses of oxides and oxynitrides, this method's mean error, and its root-mean-square error in a change, were: density 1% low and 5% (45 cases); Young's modulus 18% low and 21% (29 cases); index 1% high and 3% (34 cases); dielectric constant κ 3% low and 37% (76 cases); Tauc gap 13% low and 23% (31 cases, and 1 with no value). Over amorphous materials of all sorts, they were 1% high and 2% for 50 bond lengths, and 1% high and 13% for 53 coordination numbers. No formation energy or thermal conductivity was compared.", "properties": {"density": {"bar": "met", "least_change_taken_as_resolved": "12%"}, "Young's modulus": {"bar": "missed, with an error in a change of 21% (23% among films), against a bar of 11% and 64% for predicting no change", "least_change_taken_as_resolved": "26%"}, "refractive index": {"bar": "missed, with an error in a change of 4.1% among films, against a bar of 3.5% and 19% for predicting no change", "least_change_taken_as_resolved": "7%"}, "dielectric constant κ": {"bar": "missed, with an error in a change of 37% (45% among films), against a bar of 15% and 90% for predicting no change", "least_change_taken_as_resolved": "57%"}, "mean bond length": {"bar": "missed, with an error in a change of 2.7% among films, against a bar of 2% and 22% for predicting no change", "least_change_taken_as_resolved": "4%"}, "mean coordination number": {"bar": "missed, with an error in a change of 13% (15% among films), against a bar of 10% and 69% for predicting no change", "least_change_taken_as_resolved": "17%"}}}, "atoms_in_the_cell": {"Ge": 10, "In": 26, "O": 61, "Sn": 1}, "density_g_per_cm3": 6.227, "youngs_modulus_gpa": 89.144, "mean_coordination": 5.378, "mean_bond_length_angstrom": 2.07, "formation_energy_ev_per_atom": -1.786, "bulk_modulus_gpa": 99.872, "shear_modulus_gpa": 32.986, "failures": [], "structure_from_the_learned_potential": {"cubic_cell_side_angstrom": 10.877, "positions_angstrom": {"Ge": [[8.818, 8.201, 8.287], [0.891, 3.085, 8.001], [10.806, 8.766, 0.911], [6.201, 4.452, 8.676], [1.846, 1.042, 5.574], [4.473, 4.058, 1.783], [1.791, 5.788, 6.584], [4.025, 10.062, 10.151], [8.976, 10.214, 4.358], [3.693, 7.797, 5.04]], "In": [[9.65, 1.247, 1.424], [10.776, 4.555, 1.722], [8.841, 2.425, 9.109], [4.168, 1.765, 8.039], [2.63, 7.226, 0.797], [5.516, 7.26, 2.525], [6.25, 1.718, 0.158], [8.474, 7.19, 3.6], [10.199, 0.295, 7.159], [2.985, 4.53, 9.792], [7.34, 2.297, 6.124], [2.897, 10.06, 2.604], [1.318, 0.829, 10.27], [10.419, 2.681, 4.386], [6.023, 9.8, 6.902], [0.142, 6.096, 9.7], [7.647, 9.363, 0.784], [2.117, 2.29, 2.144], [6.054, 5.714, 5.893], [7.972, 6.312, 0.46], [2.097, 8.897, 7.472], [6.373, 10.629, 3.301], [7.396, 3.732, 3.3], [4.755, 2.077, 4.558], [0.586, 7.426, 4.062], [5.487, 7.267, 9.44]], "O": [[7.22, 8.287, 7.596], [6.838, 1.719, 4.07], [0.987, 4.224, 9.431], [7.404, 10.126, 5.177], [0.444, 2.329, 0.793], [2.099, 4.19, 7.151], [4.413, 0.13, 3.748], [6.581, 5.511, 10.019], [10.765, 1.558, 8.825], [8.363, 1.164, 7.492], [3.774, 9.049, 0.707], [9.879, 0.654, 5.042], [8.553, 8.281, 10.02], [6.081, 3.323, 1.595], [5.406, 7.232, 4.708], [7.037, 8.638, 2.892], [1.2, 8.544, 2.195], [9.283, 8.131, 1.532], [0.971, 3.609, 3.286], [8.312, 1.202, 10.767], [5.162, 9.274, 9.041], [2.596, 0.561, 1.087], [6.205, 10.784, 1.193], [0.625, 2.215, 6.226], [1.362, 10.67, 6.692], [5.673, 1.008, 6.787], [8.803, 3.656, 5.188], [1.459, 5.553, 0.706], [0.743, 7.949, 10.475], [4.109, 8.883, 6.45], [9.571, 5.141, 0.082], [3.642, 8.189, 3.248], [3.757, 3.196, 3.146], [10.237, 6.11, 3.116], [0.211, 5.836, 5.747], [3.613, 6.499, 9.981], [1.927, 8.368, 5.26], [8.682, 10.733, 2.687], [3.328, 1.81, 6.026], [3.178, 6.119, 5.545], [7.368, 4.232, 7.295], [4.578, 3.693, 8.661], [5.447, 5.939, 7.799], [4.639, 0.845, 9.929], [6.872, 2.935, 9.441], [1.677, 0.777, 3.851], [10.696, 10.458, 0.478], [5.942, 3.875, 4.961], [9.443, 6.506, 8.183], [2.479, 10.093, 9.246], [3.464, 3.337, 0.554], [6.331, 7.684, 0.536], [4.243, 5.775, 1.867], [9.762, 8.667, 4.476], [10.126, 9.196, 7.715], [9.225, 3.016, 2.541], [10.02, 3.757, 7.774], [2.273, 2.109, 8.777], [7.308, 5.765, 2.518], [1.616, 6.923, 7.941], [8.055, 6.326, 5.48]], "Sn": [[9.253, 5.184, 6.578]]}}, "structure_relaxed_by_dft": {"cubic_cell_side_angstrom": 10.862, "positions_angstrom": {"Ge": [[8.845, 8.183, 8.247], [0.882, 3.057, 7.996], [10.79, 8.749, 0.909], [6.238, 4.438, 8.69], [1.865, 1.052, 5.551], [4.471, 4.102, 1.758], [1.797, 5.763, 6.571], [4.036, 10.04, 10.142], [8.952, 10.203, 4.337], [3.687, 7.803, 5.061]], "In": [[9.64, 1.249, 1.414], [10.725, 4.551, 1.716], [8.839, 2.352, 9.124], [4.171, 1.739, 8.012], [2.607, 7.186, 0.795], [5.496, 7.313, 2.516], [6.215, 1.717, 0.191], [8.435, 7.196, 3.603], [10.211, 0.268, 7.132], [2.995, 4.494, 9.689], [7.362, 2.228, 6.109], [2.871, 10.062, 2.596], [1.335, 0.819, 10.254], [10.421, 2.67, 4.366], [6.011, 9.772, 6.908], [0.135, 6.055, 9.681], [7.647, 9.444, 0.742], [2.117, 2.326, 2.105], [6.024, 5.727, 5.893], [7.965, 6.355, 0.467], [2.022, 8.864, 7.491], [6.329, 10.63, 3.314], [7.391, 3.768, 3.306], [4.745, 2.135, 4.528], [0.576, 7.392, 4.052], [5.462, 7.245, 9.469]], "O": [[7.281, 8.287, 7.492], [6.818, 1.737, 4.051], [0.973, 4.178, 9.444], [7.388, 10.153, 5.177], [0.434, 2.334, 0.767], [2.12, 4.176, 7.182], [4.367, 0.175, 3.748], [6.553, 5.488, 10.07], [10.758, 1.514, 8.813], [8.363, 1.101, 7.504], [3.752, 9.018, 0.71], [9.852, 0.667, 5.031], [8.536, 8.309, 9.972], [6.075, 3.339, 1.609], [5.408, 7.265, 4.714], [7.026, 8.667, 2.901], [1.187, 8.533, 2.207], [9.242, 8.143, 1.51], [0.97, 3.626, 3.274], [8.264, 1.037, 10.763], [5.19, 9.256, 9.034], [2.62, 0.582, 1.078], [6.113, 10.772, 1.217], [0.639, 2.218, 6.218], [1.387, 10.651, 6.657], [5.688, 0.992, 6.791], [8.794, 3.615, 5.177], [1.423, 5.535, 0.728], [0.733, 7.923, 10.454], [4.078, 8.901, 6.462], [9.526, 5.134, 0.07], [3.626, 8.216, 3.277], [3.735, 3.245, 3.121], [10.191, 6.113, 3.095], [0.213, 5.773, 5.728], [3.591, 6.468, 9.96], [1.892, 8.296, 5.298], [8.666, 10.729, 2.664], [3.341, 1.832, 6.008], [3.221, 6.1, 5.573], [7.367, 4.178, 7.288], [4.625, 3.66, 8.619], [5.501, 5.947, 7.821], [4.644, 0.84, 9.904], [6.921, 2.939, 9.51], [1.645, 0.802, 3.824], [10.714, 10.45, 0.495], [5.917, 3.913, 4.924], [9.424, 6.469, 8.162], [2.485, 10.073, 9.231], [3.488, 3.356, 0.517], [6.328, 7.736, 0.537], [4.217, 5.82, 1.873], [9.75, 8.657, 4.472], [10.206, 9.148, 7.7], [9.199, 3.023, 2.512], [9.997, 3.719, 7.775], [2.287, 2.096, 8.764], [7.264, 5.789, 2.507], [1.583, 6.876, 7.946], [8.042, 6.276, 5.456]], "Sn": [[9.231, 5.139, 6.568]]}}, "run_times": ["melt and quench on the learned potential PET-MAD-S 1.6 (with VASP's single points, to correct its pressure), 6 runs (98 to 101 atoms): 2,274 to 3,539 s each on 16 vCPUs (AMD EPYC, Intel Xeon).", "r²SCAN+rVV10 relaxation in VASP, 6 runs (98 to 101 atoms): 370 to 3,660 s each on 16 vCPUs (AMD EPYC, Intel Xeon).", "r²SCAN response to a field in VASP, 4 runs (98 to 101 atoms): 1,301 to 2,697 s each on 16 vCPUs (AMD EPYC, Intel Xeon).", "r²SCAN+rVV10 force constants in VASP, 4 runs (98 to 101 atoms): 1,263 to 2,250 s each on 16 vCPUs (AMD EPYC, Intel Xeon).", "r²SCAN+rVV10 elastic constants in VASP, 6 runs (98 to 101 atoms): 2,459 to 4,387 s each on 16 vCPUs (AMD EPYC, Intel Xeon).", "HSE06 levels in VASP, 4 runs (98 to 101 atoms): 181 to 394 s each on 16 vCPUs (AMD EPYC, Intel Xeon).", "r²SCAN optical spectrum in VASP, 4 runs (98 to 101 atoms): 798 to 2,390 s each on 16 vCPUs (AMD EPYC, Intel Xeon)."]}